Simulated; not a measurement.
{"formula": "Hf3Ni2Au3", "space_group": "P-62m", "property": "optical response and colour of a metal", "method": {"name": "r²SCAN", "program": "dft", "known_error": "In our tests on 21 metals, its reflectance near 633 nm missed the measured one by 4 percentage points in the median, but by 19 to 28 in copper, TiN and AuAl₂, and in an earlier test by 38 in VN."}, "notes": ["The spectrum is that of independent particles, without local fields or spin–orbit coupling. The free electrons' damping isn't calculated, but taken as 0.1 eV. The transitions between bands are smeared by 0.1 eV, and their lifetimes, which would smooth peaks and dips, are left out.", "A reflectance is a flat surface's at normal incidence, and the colour is that of its mirror reflection in daylight. They and ε are means over polarisations. The film is free-standing and has that mean ε, and the sunlight is AM1.5G. The sphere is far smaller than the wavelength, and a value for a range is a mean over photon energy. The dip is the lowest clear local minimum from 390 to 750 nm, and its place is only rough.", "r²SCAN puts the filled d bands of Au too high, so any transitions from them begin too low, in a true metal by some tenths of an eV.", "The lowest plasmon is taken as the first energy at which ε₁ rises through zero with an ε₂ under 2, or under 5 if that zero is sharp. The strongest peak of energy loss can lie far higher. Over 8 eV ε₁ often grazes zero, so the plasmon can be many eV wide, and another zero could have counted. Its energy hasn't been tested against measurement."], "structure": {"cell": {"a": 6.889, "c": 3.313}, "sites": [["Hf", "3f", 0.4125, 0, 0], ["Ni", "2d", "1/3", "2/3", 0.5], ["Au", "3g", 0.7581, 0, 0.5]], "relaxed_in": "r²SCAN", "starting_structure": "a guess, made by putting other elements into another crystal's structure, and relaxing or resizing it with learned potentials"}, "values": {"unscreened_plasma_energy_of_free_electrons_eV": 3.89, "least_unscreened_plasma_energy_over_polarisations_eV": 2.64, "polarisation_of_plasmon_and_onset": "along c", "lowest_plasmon_eV": 13.47, "interband_onset_eV": null, "reflectance_percent": {"450 nm": 43, "550 nm": 45, "633 nm": 49, "650 nm": 53}, "permittivity_at_633_nm": {"ε1": -0.25, "ε2": 13}, "dip_in_reflectance": {"wavelength_nm": 490, "reflectance_percent": 42}, "interband_ε2": {"0.5 eV": 58, "0.75 eV": 45, "1 eV": 36, "1.25 eV": 38, "1.5 eV": 24, "2 eV": 13, "3 eV": 18, "5 eV": 8.4}, "plasmonic_quality_−ε1/ε2_at_633_nm": 0.02, "colour_CIELAB": {"L*": 73, "a*": 4, "b*": 2, "C*": 4}, "sunlight_absorbed_by_an_opaque_piece_percent": 42, "daylight_through_a_10_nm_film_percent": 33, "width_of_hyperbolic_range_eV": 0.0, "absorption_of_a_small_sphere_in_water_um2_per_um3": {"400 to 700 nm": 16, "700 to 1350 nm": 4.4}, "mean_interband_ε2_from_800_to_2500_nm": 40}, "ground_state": {"method": "r²SCAN", "program": "dft", "energy_above_hull_meV_per_atom": 1, "magnetic_order": "none"}, "notes_on_the_results": {"notes": ["The free electrons' plasma energy is 3.89 eV (2.6 across c and 5.6 along c). The plasmon is given for light polarised along c, where the crystal conducts best. That polarisation's ε₁ first rises through zero at 2.39 eV, but with an ε₂ of 10 that is too damped to count as a plasmon. The lowest zero that is sharp, or has little loss, is the plasmon at 13.47 eV.", "Up to 8 eV, the mean ε₂ of the transitions between bands has a local peak of 18 at 3.1 eV. For light polarised along c, the ε₂ of the transitions between bands is already over 1 at 0.3 eV, the lowest energy that is looked at, so no onset is given. A clear window, in which it stays under 1 just above the plasmon, is looked for only where the plasmon lies under 5 eV.", "At 633 nm, by axis, ε is 2.1 + 15i across c and −4.9 + 8.2i along c. Depending on the polarisation, it reflects 47% across c and 55% along c, a contrast of 8 points.", "The absorption of a small sphere of it in water has no strong, clear peak between 0.5 and 5 eV, but rises to 53 μm² per μm³ by 5 eV. The sphere's plasmon needs ε₁ near −3.5 and a small ε₂.", "From 0.34 eV to 1.28 eV, ε₁ is negative for one polarisation and positive for another, and that is the widest of several such stretches. But to count as hyperbolic it has to be larger in size than ε₂ in both, and no such range is 0.05 eV wide. Within that stretch it comes nearest at 1.04 eV, where ε is 15 + 34i across c and −26 + 48i along c."]}, "run_times": {"this_property": ["r²SCAN single point with independent-particle optics (8 atoms, 637 k-points, 154 bands, k·p interpolation between the k-points): 99 s on 4 vCPUs (AMD EPYC)."]}}